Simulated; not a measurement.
{"formula": "ZnV2O4", "space_group": "I4_1/a", "property": "refractive index and optical absorption", "method": {"name": "r²SCAN+U by independent particles, moved to HSE06's gap, without excitons, local fields, phonons or spin–orbit coupling", "program": "dft", "known_error": "We have no test on magnets, and in our tests on 54 other crystals with direct gaps over 1.2 eV, it missed the refractive index measured below the gap by 3% on average."}, "notes": ["In a magnet one shift for all transitions is crude, and those within an ion's own shell, which colour many such crystals, are missing.", "The onsets share the error of HSE06's gap. In our tests on seven magnetic oxides of Ti or V, HSE06's gap was 0.9 to 2.2 eV wider than the measured one.", "The remaining notes are on the crystal's structure and ground state.", "In our tests on oxides, the gap in r²SCAN with a U missed measured ones by 0.5 eV on average, and was about as often too wide as too narrow.", "r²SCAN+U can choose the wrong magnetic order, or give one to a crystal that really has none.", "With a U, an order of the d orbitals can distort a crystal far more than it really does."], "values": {"refractive_index_at_long_wavelengths": 2.16, "electronic_permittivity": 4.67, "refractive_index_at_589_nm": 2.28, "refractive_index_at_589_nm_by_polarisation": {"across c": 2.22, "along c": 2.38}, "birefringence_at_long_wavelengths": 0.1, "birefringence_at_589_nm": 0.154, "abbe_number": 9.1, "onset_of_direct_absorption_at_1_per_μm_eV": 2.94, "onset_above_band_gap_eV": 0.17, "onset_of_direct_absorption_at_10_per_μm_eV": 2.98, "direct_absorption_at_589_nm_per_μm": 0, "efficiency_of_an_ideal_solar_cell_0.5_μm_thick_by_direct_absorption_percent": 4.5}, "structure": {"origin_choice": 2, "cell": {"a": 5.976, "c": 8.332}, "sites": [["Zn", "4a", 0, 0.25, 0.125], ["V", "8d", 0, 0, 0.5], ["O", "16f", 0.0077, 0.0194, 0.7397]], "relaxed_in": "r²SCAN+U (U = 1 eV on V)", "starting_structure": "a measured one from the Crystallography Open Database"}, "ground_state": {"method": "r²SCAN+U", "program": "dft", "energy_above_hull_meV_per_atom": 0, "magnetic_order": "antiferromagnetic"}, "notes_on_the_results": {"notes": ["Every transition is moved up by 1.43 eV, which makes the least direct gap 2.94 eV, as in HSE06. The band gap in HSE06 is 2.78 eV, and without phonons nothing is absorbed between the two.", "The transition across r²SCAN+U's least direct gap is weak: its Kane energy 2|p|²/m is 0.06 eV, as a mean over polarisations (0.00 across c and 0.17 along c). No transition at that point up to 3.0 eV higher has a mean Kane energy of 1 eV. But absorption is strong just above that gap, so the transition across the least direct gap doesn't describe the edge.", "The polarisations' onsets lie close together: their spread, from where one reaches 1 per μm to where all do, is 0.01 eV.", "Up to 10 eV, the mean ε₂, smoothed, has 5 peaks, of which the lowest in energy and the most prominent are 4.2 at 3.3 eV, 1.7 at 4.5 eV, 7.2 at 8.7 eV and 6.9 at 9.6 eV.", "Sunlight (AM1.5G) offers 3.3 mA/cm² above the band gap of 2.78 eV, of which a film 500 nm thick on a mirror, with no reflection at its front, absorbs 2.0. With only the radiative loss of a perfect absorber with that gap, a film's efficiency would be 4.5%.", "The remaining notes are on the crystal's structure and ground state.", "The crystal's relaxation began in space group Fd-3m with 14 atoms in the primitive cell, and didn't keep that symmetry."]}, "run_times": {"this_property": ["HSE06 single point with band energies (28 atoms, 32 k-points, bands at 1 k-point, spin-polarised): 3.5 min on 16 vCPUs (AMD EPYC).", "r²SCAN+U single point with independent-particle optics, 2 runs (28 atoms, 150 k-points, spin-polarised): 2.7 min (1 k-point for the optics, 78 empty bands) and 16 min (111 empty bands) on 16 vCPUs (AMD EPYC).", "Together these used 6.1 vCPU-hours."]}}